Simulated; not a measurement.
{"material": "amorphous Ga₂O₃ on 3C-SiC", "family": "amorphous insulators on silicon, germanium and other cubic channels", "design": {"channel": "3C-SiC", "host": "Ga", "guest": null, "share": 0.2, "nitrogen": 0}, "what": "one periodic stack of amorphous Ga₂O₃ and 3C-SiC(001), with two interfaces", "formula": "Ga40C60O80Si70", "method": "A stack is periodic, with two abrupt interfaces on 3C-SiC(001), and has no native oxide, interlayer, hydrogen or fixed charge. Both of the channel's faces end in Si. The insulator has just enough extra anions to take the electrons of the faces' cut bonds. The insulator was melted and quenched between the faces by the learned potential PET-MAD, with every mass set to 25 u, under restraints that keep the channel whole, its back bonds free of anions, the anions apart and the film unpolarised. Then r²SCAN relaxed it for up to about eight steps at one k-point, with the channel's inner planes held, and lined up the two sides by the potentials at their atoms. The insulator's edges are medians over 6 cells of the glass alone, which PET-MAD quenched and r²SCAN relaxed. They are from PBE0 with 1/ε∞ of exact exchange, in one snapshot of PET-MAD's zero-point and 300 K vibrations. The channel's edges are HSE06's at r²SCAN's lattice, with the valence edge raised as spin–orbit coupling raises r²SCAN's. The code is our DFT code, but for the channel's lattice and spin–orbit shift and the glass's ε∞, which are VASP's.", "check_against_measurements": {"summary": "This method failed its check, against internal photoemission from one group on 12 channels and photoemission from seven groups on silicon. Between channels, a change in the insulator's conduction edge over the channel's valence edge was 0.68 eV off (root mean square), where 0.5 was allowed and predicting no change gives 0.70. A change of insulator was 0.69 eV off for electrons, against 0.64, and 0.87 for holes, against 0.92. Without silica, both were about twice as far off as predicting no change. Against internal photoemission, the conduction edges of insulators other than silica lay 0.5 eV too low on silicon, on average, and 0.5 eV too high on germanium. Barriers for holes were 0.7 eV too high on average, and Al₂O₃'s and HfO₂'s on silicon 0.9 to 2.3 eV too high. Nine of the alloy channels weren't compared, SiGe among them. The channel's gap, which the barrier for electrons subtracts, is unchecked, as are the density, the permittivity and the bonds.", "properties": {}}, "caveats": ["The potential feels no long-range field, and it sets where the ions near the interface end up, and so the interface's dipole. Melting eight pairs again in r²SCAN moved their mean barriers by up to 0.7 eV, and the standard errors leave that out.", "A stack has a gap if r²SCAN gives it over 0.3 eV at its one k-point. The others are averaged in, and the mean is unsound if they are the majority.", "By our own rule, a cell is partly crystallised if its cations' strongest Bragg peak is over half a perfect crystal's. Glassy ones have 0.15 to 0.4 of it, and some lie between.", "The hybrid's gaps of these glasses can miss those of real films by about 2 eV either way. Silica's is 9.9 eV against a measured 8.9 (Afanas'ev and Stesmans, 2000)."], "this_stack": {"electron_barrier_ev": -0.754, "hole_barrier_ev": 3.218, "r2scan_gap_at_one_k_point_ev": 0.807}, "mean_of_all_stacks": {"electron_barrier_ev": -0.382, "hole_barrier_ev": 2.847, "percent_with_a_gap": 100.0}, "partly_crystallised": false, "strongest_bragg_peak_of_the_cations": 0.28, "mean_atom_of_the_channel_faces": {"bonds_to_insulator_anions": 2.05, "bonds_to_insulator_cations": 0.0, "bonds_along_the_face": 0.0, "share_with_under_four_bonds": 0.0}, "largest_force_left_ev_angstrom": 0.101, "quench_ps": 14.4, "structure_from_learned_potential": {"lattice_angstrom": [[8.708, 4.354, 0.0], [-4.354, 8.708, 0.0], [0.0, 0.0, 31.947]], "sites_fractional": [["Si", 0.0308, 0.0063, 0.4128], ["Si", 0.3117, 0.1044, 0.4047], ["Si", 0.1977, 0.3971, 0.4058], ["Si", 0.4806, 0.4887, 0.4076], ["Si", 0.3865, 0.7952, 0.4049], ["Si", 0.6603, 0.905, 0.411], ["Si", 0.5923, 0.2002, 0.4027], ["Si", 0.8945, 0.3167, 0.4182], ["Si", 0.8166, 0.6265, 0.4196], ["Si", 0.11, 0.7026, 0.4055], ["C", 0.2516, 0.2506, 0.3722], ["C", 0.3498, 0.9498, 0.3722], ["C", 0.4471, 0.6445, 0.3742], ["C", 0.5436, 0.3507, 0.3718], ["C", 0.6436, 0.0486, 0.3727], ["C", 0.7485, 0.759, 0.3805], ["C", 0.8451, 0.4603, 0.3807], ["C", 0.9473, 0.153, 0.3807], ["C", 0.0547, 0.8556, 0.3747], ["C", 0.1513, 0.5491, 0.373], ["Si", 0.0956, 0.2001, 0.3418], ["Si", 0.1994, 0.9015, 0.3394], ["Si", 0.2992, 0.5981, 0.3394], ["Si", 0.3978, 0.3, 0.3385], ["Si", 0.4981, 0.9989, 0.3387], ["Si", 0.6014, 0.6988, 0.3423], ["Si", 0.701, 0.4041, 0.3424], ["Si", 0.8024, 0.0995, 0.3427], ["Si", 0.8994, 0.8044, 0.3427], ["Si", 0.9956, 0.5011, 0.3421], ["C", 0.15, 0.05, 0.3066], ["C", 0.45, 0.15, 0.3066], ["C", 0.35, 0.45, 0.3066], ["C", 0.65, 0.55, 0.3066], ["C", 0.55, 0.85, 0.3066], ["C", 0.85, 0.95, 0.3066], ["C", 0.75, 0.25, 0.3066], ["C", 0.05, 0.35, 0.3066], ["C", 0.95, 0.65, 0.3066], ["C", 0.25, 0.75, 0.3066], ["Si", 0.0, 0.0, 0.2726], ["Si", 0.3, 0.1, 0.2726], ["Si", 0.2, 0.4, 0.2726], ["Si", 0.5, 0.5, 0.2726], ["Si", 0.4, 0.8, 0.2726], ["Si", 0.7, 0.9, 0.2726], ["Si", 0.6, 0.2, 0.2726], ["Si", 0.9, 0.3, 0.2726], ["Si", 0.8, 0.6, 0.2726], ["Si", 0.1, 0.7, 0.2726], ["C", 0.25, 0.25, 0.2385], ["C", 0.35, 0.95, 0.2385], ["C", 0.45, 0.65, 0.2385], ["C", 0.55, 0.35, 0.2385], ["C", 0.65, 0.05, 0.2385], ["C", 0.75, 0.75, 0.2385], ["C", 0.85, 0.45, 0.2385], ["C", 0.95, 0.15, 0.2385], ["C", 0.05, 0.85, 0.2385], ["C", 0.15, 0.55, 0.2385], ["Si", 0.1, 0.2, 0.2044], ["Si", 0.2, 0.9, 0.2044], ["Si", 0.3, 0.6, 0.2044], ["Si", 0.4, 0.3, 0.2044], ["Si", 0.5, 1.0, 0.2044], ["Si", 0.6, 0.7, 0.2044], ["Si", 0.7, 0.4, 0.2044], ["Si", 0.8, 0.1, 0.2044], ["Si", 0.9, 0.8, 0.2044], ["Si", 1.0, 0.5, 0.2044], ["C", 0.15, 0.05, 0.1704], ["C", 0.45, 0.15, 0.1704], ["C", 0.35, 0.45, 0.1704], ["C", 0.65, 0.55, 0.1704], ["C", 0.55, 0.85, 0.1704], ["C", 0.85, 0.95, 0.1704], ["C", 0.75, 0.25, 0.1704], ["C", 0.05, 0.35, 0.1704], ["C", 0.95, 0.65, 0.1704], ["C", 0.25, 0.75, 0.1704], ["Si", 0.0, 0.0, 0.1363], ["Si", 0.3, 0.1, 0.1363], ["Si", 0.2, 0.4, 0.1363], ["Si", 0.5, 0.5, 0.1363], ["Si", 0.4, 0.8, 0.1363], ["Si", 0.7, 0.9, 0.1363], ["Si", 0.6, 0.2, 0.1363], ["Si", 0.9, 0.3, 0.1363], ["Si", 0.8, 0.6, 0.1363], ["Si", 0.1, 0.7, 0.1363], ["C", 0.25, 0.25, 0.1022], ["C", 0.35, 0.95, 0.1022], ["C", 0.45, 0.65, 0.1022], ["C", 0.55, 0.35, 0.1022], ["C", 0.65, 0.05, 0.1022], ["C", 0.75, 0.75, 0.1022], ["C", 0.85, 0.45, 0.1022], ["C", 0.95, 0.15, 0.1022], ["C", 0.05, 0.85, 0.1022], ["C", 0.15, 0.55, 0.1022], ["Si", 0.1024, 0.1995, 0.0683], ["Si", 0.2001, 0.893, 0.0686], ["Si", 0.2963, 0.5945, 0.0659], ["Si", 0.4001, 0.2986, 0.0681], ["Si", 0.5001, 0.9996, 0.0694], ["Si", 0.5987, 0.702, 0.0686], ["Si", 0.7021, 0.4055, 0.0671], ["Si", 0.7991, 0.1059, 0.0694], ["Si", 0.898, 0.7996, 0.0676], ["Si", 0.0, 0.4998, 0.0642], ["C", 0.1533, 0.0447, 0.0373], ["C", 0.4528, 0.1469, 0.0356], ["C", 0.3495, 0.4424, 0.0315], ["C", 0.6473, 0.5569, 0.0335], ["C", 0.5476, 0.8524, 0.0352], ["C", 0.8474, 0.9568, 0.0374], ["C", 0.7535, 0.2553, 0.0333], ["C", 0.0568, 0.345, 0.0305], ["C", 0.942, 0.6516, 0.0282], ["C", 0.2431, 0.7433, 0.0313], ["Si", 0.9999, 0.0023, 0.0056], ["Si", 0.3068, 0.0771, 0.0038], ["Si", 0.2167, 0.3618, 0.994], ["Si", 0.5011, 0.5002, 0.9995], ["Si", 0.4007, 0.7924, 0.0013], ["Si", 0.695, 0.9229, 0.0037], ["Si", 0.5986, 0.2065, 0.0019], ["Si", 0.9097, 0.2806, 0.9975], ["Si", 0.7725, 0.636, 0.9948], ["Si", 0.0849, 0.7203, 0.9926], ["O", 0.1944, 0.5668, 0.7638], ["O", 0.4312, 0.012, 0.5054], ["O", 0.6597, 0.2328, 0.5188], ["Ga", 0.2735, 0.1311, 0.7597], ["Ga", 0.9157, 0.767, 0.8043], ["Ga", 0.2421, 0.291, 0.846], ["O", 0.3405, 0.2688, 0.5552], ["O", 0.0449, 0.2272, 0.8527], ["Ga", 0.4555, 0.2524, 0.6022], ["O", 0.9796, 0.6531, 0.4325], ["O", 0.9512, 0.4885, 0.8809], ["O", 0.3075, 0.936, 0.7722], ["Ga", 0.7517, 0.8849, 0.5833], ["Ga", 0.7455, 0.1181, 0.6533], ["O", 0.8438, 0.2001, 0.6121], ["O", 0.6996, 0.4747, 0.7164], ["O", 0.7223, 0.2491, 0.4318], ["Ga", 0.2496, 0.4321, 0.5609], ["O", 0.9719, 0.807, 0.7457], ["O", 0.7184, 0.3966, 0.8672], ["O", 0.7023, 0.9681, 0.754], ["O", 0.2252, 0.0216, 0.8537], ["O", 0.9539, 0.1318, 0.9776], ["O", 0.7201, 0.7806, 0.6877], ["Ga", 0.0564, 0.8298, 0.5619], ["O", 0.5635, 0.6327, 0.6421], ["O", 0.6395, 0.1984, 0.6946], ["Ga", 0.7157, 0.0144, 0.8116], ["Ga", 0.7996, 0.4586, 0.9161], ["Ga", 0.7707, 0.2985, 0.5662], ["O", 0.3563, 0.8361, 0.6311], ["O", 0.7106, 0.98, 0.454], ["O", 0.8869, 0.4727, 0.5578], ["Ga", 0.5464, 0.7442, 0.7931], ["O", 0.2598, 0.2071, 0.9766], ["O", 0.2492, 0.7493, 0.4312], ["Ga", 0.01, 0.1056, 0.5848], ["Ga", 0.7517, 0.5031, 0.771], ["Ga", 0.1321, 0.9102, 0.7496], ["O", 0.0854, 0.6543, 0.9468], ["O", 0.862, 0.3967, 0.47], ["O", 0.5986, 0.5034, 0.4424], ["Ga", 0.2456, 0.3905, 0.6671], ["Ga", 0.3528, 0.9151, 0.8293], ["Ga", 0.9984, 0.3742, 0.5105], ["O", 0.5534, 0.9154, 0.8223], ["O", 0.1515, 0.9936, 0.5526], ["O", 0.4542, 0.1537, 0.4296], ["O", 0.3547, 0.938, 0.9773], ["O", 0.2471, 0.588, 0.6738], ["O", 0.8962, 0.3702, 0.9564], ["O", 0.3368, 0.4429, 0.4313], ["O", 0.2194, 0.2923, 0.7866], ["Ga", 0.1119, 0.5128, 0.9108], ["Ga", 0.2804, 0.6708, 0.6221], ["O", 0.1112, 0.6833, 0.594], ["O", 0.5195, 0.8402, 0.4313], ["Ga", 0.559, 0.0539, 0.7257], ["O", 0.1296, 0.1078, 0.6311], ["O", 0.421, 0.2465, 0.8539], ["O", 0.1791, 0.063, 0.4321], ["O", 0.3863, 0.4147, 0.7139], ["Ga", 0.0567, 0.1429, 0.6831], ["Ga", 0.0504, 0.0457, 0.8324], ["O", 0.4607, 0.1756, 0.7565], ["Ga", 0.8938, 0.3422, 0.8426], ["Ga", 0.5714, 0.5555, 0.5847], ["Ga", 0.344, 0.593, 0.7258], ["Ga", 0.6677, 0.3841, 0.4824], ["O", 0.1472, 0.4156, 0.6125], ["O", 0.5921, 0.4112, 0.786], ["O", 0.6626, 0.9628, 0.628], ["O", 0.7433, 0.6813, 0.7943], ["O", 0.0456, 0.8757, 0.9772], ["Ga", 0.5447, 0.8267, 0.6549], ["Ga", 0.9934, 0.5291, 0.6062], ["O", 0.9229, 0.4258, 0.7871], ["O", 0.5502, 0.35, 0.9766], ["O", 0.8911, 0.0503, 0.6879], ["O", 0.7372, 0.9504, 0.5301], ["O", 0.8841, 0.5423, 0.6497], ["Ga", 0.7261, 0.595, 0.6721], ["O", 0.95, 0.2191, 0.5408], ["O", 0.1509, 0.4709, 0.5156], ["O", 0.6481, 0.0633, 0.9774], ["O", 0.7025, 0.7037, 0.5746], ["O", 0.8813, 0.9375, 0.83], ["O", 0.4615, 0.9627, 0.6875], ["O", 0.3769, 0.5599, 0.5828], ["O", 0.7377, 0.1926, 0.8227], ["Ga", 0.8413, 0.8667, 0.4856], ["O", 0.449, 0.6481, 0.9766], ["O", 0.6373, 0.5066, 0.5275], ["O", 0.7474, 0.7939, 0.9769], ["O", 0.7626, 0.6885, 0.4674], ["O", 0.4858, 0.698, 0.7418], ["Ga", 0.0941, 0.4001, 0.7581], ["O", 0.9316, 0.9288, 0.5944], ["Ga", 0.5503, 0.3415, 0.7293], ["Ga", 0.5832, 0.3055, 0.8352], ["Ga", 0.3203, 0.0342, 0.648], ["O", 0.2167, 0.4811, 0.8596], ["O", 0.7181, 0.5695, 0.9513], ["Ga", 0.2202, 0.621, 0.8205], ["O", 0.0685, 0.0689, 0.7749], ["O", 0.0979, 0.322, 0.7035], ["O", 0.9706, 0.9486, 0.4553], ["O", 0.2007, 0.0404, 0.7066], ["O", 0.4262, 0.064, 0.5977], ["O", 0.6105, 0.3627, 0.5994], ["O", 0.3585, 0.2451, 0.6521], ["Ga", 0.8314, 0.8936, 0.7166], ["Ga", 0.7908, 0.6234, 0.5272], ["O", 0.0649, 0.3458, 0.433], ["Ga", 0.6082, 0.0538, 0.5016], ["Ga", 0.3258, 0.0684, 0.5472], ["O", 0.3824, 0.7215, 0.8277], ["O", 0.2176, 0.4279, 0.9484], ["O", 0.9396, 0.7516, 0.5235], ["O", 0.0856, 0.7496, 0.8248]]}, "structure_after_r2scan": {"lattice_angstrom": [[8.708, 4.354, 0.0], [-4.354, 8.708, 0.0], [0.0, 0.0, 31.947]], "sites_fractional": [["Si", 0.0347, 0.0042, 0.4134], ["Si", 0.3136, 0.1034, 0.4043], ["Si", 0.2037, 0.3966, 0.4059], ["Si", 0.4853, 0.4876, 0.4084], ["Si", 0.3901, 0.7951, 0.405], ["Si", 0.6649, 0.9023, 0.4102], ["Si", 0.5917, 0.1985, 0.4026], ["Si", 0.8953, 0.3117, 0.4177], ["Si", 0.821, 0.6233, 0.4185], ["Si", 0.114, 0.7025, 0.4052], ["C", 0.2531, 0.2504, 0.3723], ["C", 0.3514, 0.9489, 0.3722], ["C", 0.4495, 0.6434, 0.3748], ["C", 0.5453, 0.3501, 0.3722], ["C", 0.6451, 0.0474, 0.373], ["C", 0.7509, 0.7569, 0.3803], ["C", 0.8476, 0.4584, 0.3814], ["C", 0.9492, 0.1514, 0.3815], ["C", 0.0563, 0.8552, 0.375], ["C", 0.1531, 0.5477, 0.3735], ["Si", 0.0973, 0.1998, 0.3418], ["Si", 0.2006, 0.9016, 0.3394], ["Si", 0.3012, 0.5976, 0.3396], ["Si", 0.3992, 0.3006, 0.3385], ["Si", 0.499, 0.9987, 0.3387], ["Si", 0.602, 0.6985, 0.3423], ["Si", 0.7015, 0.4033, 0.3423], ["Si", 0.8027, 0.0991, 0.3427], ["Si", 0.9012, 0.8039, 0.3425], ["Si", 0.9975, 0.5008, 0.3421], ["C", 0.15, 0.05, 0.3066], ["C", 0.45, 0.15, 0.3066], ["C", 0.35, 0.45, 0.3066], ["C", 0.65, 0.55, 0.3066], ["C", 0.55, 0.85, 0.3066], ["C", 0.85, 0.95, 0.3066], ["C", 0.75, 0.25, 0.3066], ["C", 0.05, 0.35, 0.3066], ["C", 0.95, 0.65, 0.3066], ["C", 0.25, 0.75, 0.3066], ["Si", 0.0, 0.0, 0.2726], ["Si", 0.3, 0.1, 0.2726], ["Si", 0.2, 0.4, 0.2726], ["Si", 0.5, 0.5, 0.2726], ["Si", 0.4, 0.8, 0.2726], ["Si", 0.7, 0.9, 0.2726], ["Si", 0.6, 0.2, 0.2726], ["Si", 0.9, 0.3, 0.2726], ["Si", 0.8, 0.6, 0.2726], ["Si", 0.1, 0.7, 0.2726], ["C", 0.25, 0.25, 0.2385], ["C", 0.35, 0.95, 0.2385], ["C", 0.45, 0.65, 0.2385], ["C", 0.55, 0.35, 0.2385], ["C", 0.65, 0.05, 0.2385], ["C", 0.75, 0.75, 0.2385], ["C", 0.85, 0.45, 0.2385], ["C", 0.95, 0.15, 0.2385], ["C", 0.05, 0.85, 0.2385], ["C", 0.15, 0.55, 0.2385], ["Si", 0.1, 0.2, 0.2044], ["Si", 0.2, 0.9, 0.2044], ["Si", 0.3, 0.6, 0.2044], ["Si", 0.4, 0.3, 0.2044], ["Si", 0.5, 1.0, 0.2044], ["Si", 0.6, 0.7, 0.2044], ["Si", 0.7, 0.4, 0.2044], ["Si", 0.8, 0.1, 0.2044], ["Si", 0.9, 0.8, 0.2044], ["Si", 1.0, 0.5, 0.2044], ["C", 0.15, 0.05, 0.1704], ["C", 0.45, 0.15, 0.1704], ["C", 0.35, 0.45, 0.1704], ["C", 0.65, 0.55, 0.1704], ["C", 0.55, 0.85, 0.1704], ["C", 0.85, 0.95, 0.1704], ["C", 0.75, 0.25, 0.1704], ["C", 0.05, 0.35, 0.1704], ["C", 0.95, 0.65, 0.1704], ["C", 0.25, 0.75, 0.1704], ["Si", 0.0, 0.0, 0.1363], ["Si", 0.3, 0.1, 0.1363], ["Si", 0.2, 0.4, 0.1363], ["Si", 0.5, 0.5, 0.1363], ["Si", 0.4, 0.8, 0.1363], ["Si", 0.7, 0.9, 0.1363], ["Si", 0.6, 0.2, 0.1363], ["Si", 0.9, 0.3, 0.1363], ["Si", 0.8, 0.6, 0.1363], ["Si", 0.1, 0.7, 0.1363], ["C", 0.25, 0.25, 0.1022], ["C", 0.35, 0.95, 0.1022], ["C", 0.45, 0.65, 0.1022], ["C", 0.55, 0.35, 0.1022], ["C", 0.65, 0.05, 0.1022], ["C", 0.75, 0.75, 0.1022], ["C", 0.85, 0.45, 0.1022], ["C", 0.95, 0.15, 0.1022], ["C", 0.05, 0.85, 0.1022], ["C", 0.15, 0.55, 0.1022], ["Si", 0.1028, 0.1991, 0.0683], ["Si", 0.1998, 0.8933, 0.0685], ["Si", 0.2965, 0.5949, 0.0662], ["Si", 0.4004, 0.2982, 0.0683], ["Si", 0.5, 0.9996, 0.0694], ["Si", 0.5991, 0.7017, 0.0685], ["Si", 0.7025, 0.4049, 0.0669], ["Si", 0.7997, 0.1053, 0.0692], ["Si", 0.8979, 0.7994, 0.0675], ["Si", 0.0002, 0.4998, 0.0644], ["C", 0.153, 0.0442, 0.0371], ["C", 0.4525, 0.1469, 0.0355], ["C", 0.3501, 0.4426, 0.0321], ["C", 0.6484, 0.5563, 0.033], ["C", 0.5473, 0.8523, 0.0354], ["C", 0.8473, 0.9559, 0.0372], ["C", 0.7548, 0.2553, 0.0328], ["C", 0.058, 0.3454, 0.0304], ["C", 0.9423, 0.6512, 0.0281], ["C", 0.2428, 0.743, 0.0313], ["Si", 0.9998, 0.0009, 0.0056], ["Si", 0.3063, 0.0775, 0.0038], ["Si", 0.2195, 0.3625, 0.9951], ["Si", 0.5003, 0.4999, 0.0002], ["Si", 0.4006, 0.7928, 0.0018], ["Si", 0.6942, 0.9219, 0.004], ["Si", 0.5989, 0.206, 0.0022], ["Si", 0.9125, 0.2799, 0.9976], ["Si", 0.7743, 0.6353, 0.9947], ["Si", 0.0852, 0.7194, 0.9931], ["O", 0.2219, 0.5455, 0.7623], ["O", 0.4595, 0.9993, 0.5045], ["O", 0.6846, 0.2209, 0.5197], ["Ga", 0.2977, 0.1117, 0.7606], ["Ga", 0.9339, 0.7554, 0.8028], ["Ga", 0.2609, 0.2887, 0.8455], ["O", 0.3664, 0.2532, 0.5544], ["O", 0.0703, 0.2149, 0.8547], ["Ga", 0.4867, 0.2377, 0.6003], ["O", 0.9833, 0.6529, 0.4322], ["O", 0.9677, 0.481, 0.8798], ["O", 0.3367, 0.9223, 0.7763], ["Ga", 0.7794, 0.8696, 0.5823], ["Ga", 0.7743, 0.1061, 0.6516], ["O", 0.875, 0.1843, 0.6101], ["O", 0.7266, 0.4592, 0.7152], ["O", 0.7223, 0.2442, 0.4324], ["Ga", 0.2719, 0.4141, 0.5602], ["O", 0.9892, 0.7959, 0.7454], ["O", 0.738, 0.3849, 0.8668], ["O", 0.7267, 0.9558, 0.7544], ["O", 0.2464, 0.986, 0.8604], ["O", 0.9541, 0.1304, 0.9776], ["O", 0.7414, 0.7653, 0.6889], ["Ga", 0.0822, 0.8131, 0.5594], ["O", 0.592, 0.6163, 0.6417], ["O", 0.6665, 0.1806, 0.6938], ["Ga", 0.7399, 0.9978, 0.8127], ["Ga", 0.8136, 0.4568, 0.9155], ["Ga", 0.8055, 0.2863, 0.5639], ["O", 0.3862, 0.8186, 0.6291], ["O", 0.7257, 0.9682, 0.4534], ["O", 0.9065, 0.46, 0.5592], ["Ga", 0.5693, 0.7279, 0.7936], ["O", 0.259, 0.208, 0.9766], ["O", 0.2524, 0.7493, 0.4313], ["Ga", 0.04, 0.0895, 0.5833], ["Ga", 0.7777, 0.4849, 0.7699], ["Ga", 0.155, 0.8841, 0.7593], ["O", 0.0853, 0.6517, 0.9468], ["O", 0.8713, 0.3822, 0.4704], ["O", 0.6019, 0.4973, 0.444], ["Ga", 0.2715, 0.3721, 0.6653], ["Ga", 0.3805, 0.8972, 0.8331], ["Ga", 0.0333, 0.3477, 0.5006], ["O", 0.58, 0.8964, 0.8237], ["O", 0.1811, 0.9773, 0.5525], ["O", 0.4543, 0.1531, 0.4297], ["O", 0.3544, 0.9378, 0.9775], ["O", 0.2758, 0.5707, 0.6722], ["O", 0.9084, 0.3675, 0.9553], ["O", 0.3408, 0.4422, 0.4318], ["O", 0.2411, 0.2757, 0.7865], ["Ga", 0.122, 0.5091, 0.9126], ["Ga", 0.306, 0.6547, 0.6205], ["O", 0.1376, 0.6677, 0.5924], ["O", 0.5239, 0.84, 0.4311], ["Ga", 0.5825, 0.037, 0.7248], ["O", 0.1596, 0.0818, 0.6318], ["O", 0.4382, 0.2365, 0.8517], ["O", 0.1827, 0.0635, 0.4323], ["O", 0.4148, 0.397, 0.712], ["Ga", 0.088, 0.1183, 0.6839], ["Ga", 0.0768, 0.0276, 0.8385], ["O", 0.4842, 0.1594, 0.7551], ["Ga", 0.9159, 0.3284, 0.8437], ["Ga", 0.598, 0.5388, 0.5841], ["Ga", 0.3711, 0.5742, 0.7238], ["Ga", 0.6767, 0.3733, 0.482], ["O", 0.1702, 0.3972, 0.612], ["O", 0.6211, 0.3889, 0.7846], ["O", 0.6932, 0.9471, 0.628], ["O", 0.7661, 0.6614, 0.7948], ["O", 0.0444, 0.8738, 0.977], ["Ga", 0.5727, 0.8109, 0.6537], ["Ga", 0.0176, 0.5138, 0.6048], ["O", 0.948, 0.4066, 0.7866], ["O", 0.5506, 0.35, 0.977], ["O", 0.9161, 0.0378, 0.6874], ["O", 0.7614, 0.9374, 0.5297], ["O", 0.9196, 0.5392, 0.6509], ["Ga", 0.7553, 0.5812, 0.6711], ["O", 0.9853, 0.208, 0.5389], ["O", 0.1703, 0.456, 0.5161], ["O", 0.6468, 0.0621, 0.9776], ["O", 0.729, 0.6891, 0.5745], ["O", 0.9031, 0.918, 0.8323], ["O", 0.4853, 0.9469, 0.6862], ["O", 0.4023, 0.5383, 0.5832], ["O", 0.7602, 0.1753, 0.8248], ["Ga", 0.8572, 0.8504, 0.484], ["O", 0.45, 0.6487, 0.9771], ["O", 0.6575, 0.4937, 0.5278], ["O", 0.7437, 0.7925, 0.9768], ["O", 0.7724, 0.6767, 0.4682], ["O", 0.5082, 0.6801, 0.7427], ["Ga", 0.1184, 0.3812, 0.7566], ["O", 0.9604, 0.9133, 0.5927], ["Ga", 0.5776, 0.3234, 0.7277], ["Ga", 0.6057, 0.2902, 0.8352], ["Ga", 0.3509, 0.0166, 0.6446], ["O", 0.2292, 0.4752, 0.8588], ["O", 0.731, 0.5689, 0.9497], ["Ga", 0.2462, 0.6073, 0.8181], ["O", 0.0951, 0.0475, 0.7816], ["O", 0.1262, 0.3015, 0.7026], ["O", 0.9837, 0.9478, 0.4575], ["O", 0.2199, 0.0182, 0.7119], ["O", 0.4579, 0.0485, 0.5956], ["O", 0.6414, 0.3468, 0.5994], ["O", 0.3855, 0.2281, 0.6498], ["Ga", 0.8542, 0.8828, 0.7155], ["Ga", 0.8145, 0.6064, 0.5267], ["O", 0.0743, 0.3415, 0.4358], ["Ga", 0.6355, 0.0435, 0.5011], ["Ga", 0.3532, 0.0545, 0.5455], ["O", 0.4082, 0.7022, 0.8282], ["O", 0.2327, 0.4327, 0.9496], ["O", 0.9615, 0.7363, 0.5221], ["O", 0.1185, 0.7472, 0.8136]]}, "definitions": "The barrier for holes is the channel's valence edge less the insulator's, and that for electrons is the insulator's conduction edge less the channel's. By our own rule, the glass's valence edge passes over one filled level for every 20 anions, which in oxides usually puts it 0.2 to 0.7 eV under the highest, and with nitrogen can put it further. Its conduction edge passes over up to as many empty levels that are spread over fewer than ten atoms.", "run_times": ["r²SCAN and HSE06 on the channel's crystal in our DFT code (8 atoms): 9 s on 16 vCPUs (AMD EPYC).", "melt, quench and vibrations of the glass with PET-MAD, 6 runs (125 atoms): 2,142 to 2,286 s each on 4 vCPUs (AMD EPYC).", "r²SCAN relaxation of the glass in our DFT code, 6 runs (125 atoms): 135 to 645 s each on 16 vCPUs (AMD EPYC, Intel Xeon).", "levels of the glass in our DFT code, once with HSE06 and twice with dielectric-dependent PBE0, 6 runs (125 atoms): 434 to 827 s each on 16 vCPUs (AMD EPYC).", "melt and quench of the insulator on the channel with PET-MAD, 10 runs (250 atoms): 698 to 1,848 s each on 16 vCPUs (AMD EPYC, Intel Xeon).", "r²SCAN relaxation of the stack in our DFT code, 10 runs (250 atoms): 93 to 293 s each on 16 vCPUs (AMD EPYC, Intel Xeon)."]}